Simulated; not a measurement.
{"formula": "MgCoP2O7", "space_group": "C2", "property": "electric field gradients and quadrupole couplings", "method": {"name": "r²SCAN+U (U = 2.3 eV on Co)", "program": "dft", "known_error": "In our tests on 74 crystals, none a known magnet or with a U, 83 quadrupole couplings lay typically 10% from the measured ones, but small ones can be far off, and in four salts with nearly degenerate d orbitals Fe's Mössbauer splittings were mostly 1.6 to 3 times too large."}, "notes": ["The gradients are for atoms at rest. Vzz is the tensor's principal value of largest size. A coupling is the size of eQVzz/h, for the isotope's tabulated quadrupole moment Q (Stone, IAEA, INDC(NDS)-0833, 2021). A site's number counts its element's sites in the structure's order.", "The gradients are those of the magnetic state, whose order, uneven filling of the orbitals or slight distortion can give a site a gradient or an asymmetry that the structure's symmetry forbids. Where it makes a site's atoms differ, the largest is given. An NQR line leaves out the hyperfine field of that order, which would split it.", "The remaining notes are on the crystal's structure and ground state.", "In our tests on oxides, the gap in r²SCAN with a U missed measured ones by 0.5 eV on average, and was about as often too wide as too narrow.", "r²SCAN+U can choose the wrong magnetic order, or give one to a crystal that really has none."], "caution": "The crystal's structure or ground state is in some doubt; see the notes after the results.", "values": {"sites": {"Mg": {"Vzz_1e21_V_per_m2": 1.42, "asymmetry": 0.04, "isotope": "25Mg", "quadrupole_coupling_size_MHz": 6.81, "highest_NQR_line_MHz": 2.04}, "Co": {"Vzz_1e21_V_per_m2": 10.6, "asymmetry": 0.54, "Vzz_axis": "at 79° to its shortest bond (to O)", "isotope": "59Co", "quadrupole_coupling_size_MHz": 107, "highest_NQR_line_MHz": 22.3}, "P": {"Vzz_1e21_V_per_m2": 6.62, "asymmetry": 0.06}, "O1": {"Vzz_1e21_V_per_m2": 15.3, "asymmetry": 0.11, "isotope": "17O", "quadrupole_coupling_size_MHz": 9.49, "highest_NQR_line_MHz": 2.84}, "O2": {"Vzz_1e21_V_per_m2": 9.65, "asymmetry": 0.48, "isotope": "17O", "quadrupole_coupling_size_MHz": 5.97, "highest_NQR_line_MHz": 1.72}, "O3": {"Vzz_1e21_V_per_m2": 8.9, "asymmetry": 0.58, "isotope": "17O", "quadrupole_coupling_size_MHz": 5.51, "highest_NQR_line_MHz": 1.56}, "O4": {"Vzz_1e21_V_per_m2": 9.39, "asymmetry": 0.57, "isotope": "17O", "quadrupole_coupling_size_MHz": 5.81, "highest_NQR_line_MHz": 1.65}}}, "structure": {"cell": {"a": 6.492, "b": 8.298, "c": 4.509, "beta": 103.4}, "sites": [["Mg", "2a", 0, 0, 0], ["Co", "2a", 0, 0.6224, 0], ["P", "4c", 0.2183, 0.3165, 0.4072], ["O", "2b", 0, 0.3363, 0.5], ["O", "4c", 0.1212, 0.8126, 0.2872], ["O", "4c", 0.2154, 0.1629, 0.2242], ["O", "4c", 0.2364, 0.4671, 0.2195]], "relaxed_in": "r²SCAN+U (U = 2.3 eV on Co)", "starting_structure": "a calculated one from the Materials Project"}, "ground_state": {"method": "r²SCAN+U", "program": "dft", "energy_above_hull_meV_per_atom": 5, "magnetic_order": "antiferromagnetic"}, "notes_on_the_results": {"notes": ["By Löwdin's projections, Co's d orbitals hold 7.19 electrons, and dxy + dx²−y² − (dxz + dyz)/2 − dz² is +0.19, with z along the axis of Vzz. These counts move charge from anions to cations, so they compare only between sites with like neighbours, and to about 0.03 electron. A positive imbalance makes Vzz more positive, but uneven p orbitals, which aren't counted, often outweigh it.", "The remaining notes are on the crystal's structure and ground state.", "The electrons with a U may settle in several states, and this is the lowest that a search found in this cell."]}, "run_times": {"this_property": ["r²SCAN+U single point with electric field gradients (22 atoms, 180 k-points, spin-polarised): 28 s on 16 vCPUs (AMD EPYC).", "r²SCAN+U single point (22 atoms, 180 k-points, spin-polarised): 32 s on 16 vCPUs (AMD EPYC).", "Together these used 16 vCPU-minutes."]}}